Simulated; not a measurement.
{"formula": "Ba4In2O7", "space_group": "Cmcm", "property": "Bader charges", "method": {"name": "r²SCAN+rVV10, with Bader's analysis of the density", "program": "our DFT code", "known_error": "In our tests on over 100 crystals, our DFT code's and VASP's mean charges of an element differed by 0.01 e in the median, and by about 0.3 e at most, in perchlorates, where our DFT code's match a calculation with all the electrons."}, "notes": ["Sites are numbered by element in the order of the structure's list, and are given only where an element's atoms differ by 0.05 e or more.", "A Bader charge is not an oxidation state: in a salt it's usually smaller, and in an alloy it also counts how the atoms share the space.", "Our own script averages the atoms' charges, and gives any maximum of the density on a bond between two like atoms of a non-metal or metalloid to those atoms.", "The remaining notes are on the crystal's structure and ground state.", "The gap of an oxide of Zn, Cd, In or tetravalent Sn in r²SCAN+rVV10 is often half the real one."], "caution": "The crystal's structure or ground state is in some doubt; see the notes after the results.", "structure": {"cell": {"a": 5.9, "b": 27.827, "c": 5.913}, "sites": [["Ba", "4c", 0, 0.0483, 0.25], ["Ba", "4c", 0, 0.1857, 0.25], ["Ba", "4c", 0, 0.3135, 0.25], ["Ba", "4c", 0, 0.4473, 0.25], ["In", "4c", 0, 0.611, 0.25], ["In", "4c", 0, 0.8754, 0.25], ["O", "4c", 0, 0.5369, 0.25], ["O", "4c", 0, 0.7941, 0.25], ["O", "4c", 0, 0.9545, 0.25], ["O", "16h", 0.2429, 0.3714, 0.5068]], "relaxed_in": "r²SCAN+rVV10", "starting_structure": "a calculated one from the Alexandria database"}, "values": {"mean_charges_e": {"Ba": 1.51, "In": 1.86, "O": -1.4}, "charges_of_unlike_sites_e": {"In1": 1.82, "In2": 1.9, "O1": -1.4, "O2": -1.45, "O3": -1.42, "O4": -1.38}, "mean_basin_volumes_Å3": {"Ba": 26.2, "In": 12.1, "O": 16.3}}, "ground_state": {"method": "r²SCAN+rVV10", "program": "our DFT code", "energy_above_hull_meV_per_atom": 89, "magnetic_order": "none"}, "notes_on_the_results": {"notes": ["The remaining notes are on the crystal's structure and ground state.", "Learned potentials relaxed some other structures of this formula and put them higher, and DFT didn't calculate them, so one may still be lower."]}, "run_times": {"this_property": ["Our DFT code, r²SCAN+rVV10 single point with Bader charges (26 atoms, 80 k-points): 17 s on 16 vCPUs (AMD EPYC)."]}}